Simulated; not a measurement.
{"formula": "Cs2FeTiS4", "space_group": "Fddd", "property": "orbital make-up of the electronic states", "method": {"name": "r²SCAN+rVV10, with Löwdin's projections of the states", "program": "our DFT code", "known_error": "In our tests on 61 crystals, our DFT code and VASP agreed within 0.05 eV on a centre and 1 point on a share nine times in ten, but another choice of orbitals often changes a share by 10 to 60% of itself, and typically moves a centre by 0.1 eV, or by 0.3 for an early metal's d and 0.7 for a metal's p."}, "notes": ["Our DFT code projects the states on free atoms' orbitals, made orthogonal by Löwdin's method, and our own script averages over energy, so counts and shares are approximate.", "A shell's centre is the mean energy of the middle 80% of its filled states, over all its element's atoms, and its marks are the means around their 10% and 90% points. Its count includes its share of the bonds, so a formally empty shell has one too.", "Energies are from the valence-band top, and states are counted down to −12 eV, or −17 for Cs 5p, Ti 3d and S 3p. A shell may have gaps between its marks, so its centre is a mean and needn't be a level. Weight in a distant band can pull a mark far out, and the centre too.", "The shares of the highest filled and the lowest empty state are means over any states that are degenerate with them. Those within 0.3 eV can differ, since a flatter band nearby can outweigh that state.", "The rest of the states lies in shells that aren't named, such as most elements' outer s, or in no orbital, as between the atoms. Most metals' empty p shells aren't projected on, so their neighbours' counts and shares take in part of that weight.", "The empty d shell of Cs isn't projected on, so the other atoms' shares take in part of that weight.", "These states are calculated without spin–orbit coupling, which would split Cs 5p.", "The remaining notes are on the crystal's structure and ground state.", "r²SCAN's large moments can open a gap in a chalcogenide or pnictide of Fe, Co or Ni that is really a metal, as FeSe is, though a real gap may also be over twice as wide.", "r²SCAN+rVV10 can choose the wrong magnetic order, or give one to a crystal that really has none.", "r²SCAN puts the magnetic metals Cr, Fe and Co too low in energy beside many of their compounds, so this crystal's energy above the hull may be too high."], "structure": {"origin_choice": 2, "cell": {"a": 5.586, "b": 14.033, "c": 24.469}, "sites": [["Cs", "16g", 0.125, 0.125, 0.3005], ["Fe", "8a", 0.125, 0.125, 0.125], ["Ti", "8b", 0.125, 0.125, 0.625], ["S", "32h", 0.1226, 0.2815, 0.8239]], "relaxed_in": "r²SCAN+rVV10", "starting_structure": "a guess, made by putting other elements into another crystal's structure, and relaxing or resizing it with learned potentials"}, "values": {"filled_shells": {"Cs 5p": {"electrons_per_atom": 6.0, "centre_eV": -8.45, "lower_mark_eV": -8.6, "upper_mark_eV": -8.3}, "Fe 3d": {"electrons_per_atom": 6.3, "centre_eV": -3.31, "lower_mark_eV": -4.6, "upper_mark_eV": -0.5}, "Ti 3d": {"electrons_per_atom": 2.7, "centre_eV": null, "lower_mark_eV": null, "upper_mark_eV": -1.1}, "S 3p": {"electrons_per_atom": 4.9, "centre_eV": -2.7, "lower_mark_eV": -4.2, "upper_mark_eV": -1.2}}, "shares_within_0.3_eV_of_the_valence_band_top_percent": {"Fe 3d": 64, "Ti 3d": 18, "S 3p": 13, "the rest": 5}, "shares_within_0.3_eV_of_the_conduction_band_bottom_percent": {"Fe 3d": 58, "Ti 3d": 31, "S 3p": 3, "the rest": 8}, "shares_of_the_highest_filled_state_percent": {"Fe 3d": 71, "Ti 3d": 16, "S 3p": 10, "the rest": 3}, "shares_of_the_lowest_empty_state_percent": {"Fe 3d": 55, "Ti 3d": 28, "S 3p": 2, "the rest": 15}}, "ground_state": {"method": "r²SCAN+rVV10", "program": "our DFT code", "energy_above_hull_meV_per_atom": 2, "magnetic_order": "antiferromagnetic"}, "notes_on_the_results": {"notes": ["Part of Ti 3d lies far down, among the s bands, which pull its lower mark down to −7.3 eV, and can pull its centre too, which comes out at −2.75 eV, so neither is given as a value.", "The highest energy at which Cs 5p holds most of the states is −8.24 eV, and the next band begins 3.35 eV above that."]}, "run_times": {"this_property": ["Our DFT code, r²SCAN+rVV10 single point with density of states (16 atoms, 6×6×6 k-mesh, 11×11×11 k-mesh for the density of states, spin-polarised): 8.2 min on 16 vCPUs (Intel Xeon)."]}}